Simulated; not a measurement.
{"property": "migration barrier, by several methods", "host": "ZrO2", "host_structure": "monoclinic", "defect": "interstitial Ru", "charge": 1, "unpaired_electrons": 1, "definition": "The highest point of the lowest path that was found on which the guest can travel without end in at least one direction, counted from the defect's lowest form (a form is a relaxed local minimum), at a fixed charge and spin. As for diffusion in equilibrium, the path needn't pass through that form, though a guest that starts there has to get out of it first. The guest may take a host atom's site while that atom stays beside it (within 3.3 Å for the lowest form, unless the path has a lower one, and about 4.7 Å on the way, or 0.3 Å more in the larger cell). It leaves out the energy to form the defect, and any trapping at others. That path is r²SCAN's, for travel within the (1 0 0) plane. A rough first look in r²SCAN tried the charges +4, +3, +2 and +1. This one was taken as the lowest of those over part of the gap. It needn't be the stable one at a given Fermi level.", "in_every_method": "The structures are r²SCAN's, in fixed supercells on the host's r²SCAN lattice, and the other methods' values are at those. A method shares the doubts of those that it builds on. There is no zero-point, thermal or spin–orbit term, and the two functionals have no added dispersion term. The number of unpaired electrons is held. A charged cell has a uniform background, and no correction, which would nearly cancel in a barrier.", "check_against_measurements": "The only measured barriers of interstitials in oxides were of H, Li and He in TiO₂, SnO₂ and In₂O₃. The methods agreed far better with each other than with those. The search can miss a lower form or path, which no later method would mend, and a measured barrier can include trapping or be along a harder direction.", "methods": [{"method": "r²SCAN", "program": "dft", "how": "Plane-wave PAW DFT, on the host's r²SCAN lattice, with the supercell fixed and all atoms free. Forms were relaxed from many starts and joined by climbing-image elastic bands, in r²SCAN at 420 eV, in 96 sites with one mean-value k-point. The search then went on from its low forms and hops in 240 sites with the Γ point. In all it took 171 relaxations and 122 bands in r²SCAN. r²SCAN's barrier is from single points on the deciding structures, at 520 eV with one mean-value k-point. Those runs were made earlier, and aren't among the times below.", "known_error": "It missed 5 measured barriers in oxides by 0.42 eV on average (at worst 1.16 too low).", "barrier_eV": 2.95}, {"method": "HSE06", "program": "dft", "how": "r²SCAN's value, plus the change from r²SCAN to HSE06 in self-consistent single points, in 96 sites at 520 eV with one mean-value k-point.", "known_error": "It missed 5 measured barriers in oxides by 0.44 eV on average (at worst 1.17 too low).", "barrier_eV": 3.03}, {"method": "RPA+ on r²SCAN's orbitals", "program": "dft", "how": "r²SCAN's value, plus the change from r²SCAN to exact exchange with random-phase correlation and a local short-range correction, evaluated once on r²SCAN's orbitals. That is for the whole cell of 96 sites at 500 eV, without the cores' correlation, at the one k-point (½, ½, 0).", "known_error": "It missed 5 measured barriers in oxides by 0.47 eV on average (at worst 1.16 too low). Another k-point moved its change by up to 0.24 eV in a test with a small gap, and by 0.03 or less in four others.", "barrier_eV": 3.05, "each_run_with_its_scf": ["42.3 minutes on 32 vCPUs, with 32 GiB", "43.4 minutes on 32 vCPUs, with 33 GiB"]}, {"method": "RPA+ on HSE06's orbitals", "program": "dft", "how": "HSE06's value, plus the change from HSE06 to exact exchange with random-phase correlation and a local short-range correction, evaluated once on HSE06's orbitals. That is for the whole cell of 96 sites at 500 eV, without the cores' correlation, at the one k-point (½, ½, 0).", "known_error": "It missed 5 measured barriers in oxides by 0.47 eV on average (at worst 1.16 too low). Other k-points moved its change by up to 0.05 eV in five hops in Si and Ge.", "barrier_eV": 3.11, "each_run_with_its_scf": ["70.7 minutes on 60 vCPUs, with 47 GiB", "53.5 minutes on 60 vCPUs, with 48 GiB"]}, {"method": "CCSD(T) embedded in RPA+", "program": "dft", "how": "The value in RPA+ on HSE06's orbitals, plus the change when coupled cluster with singles, doubles and perturbative triples replaces it for a region around the defect, in the same cell and at the same k-point. It keeps about 8 to 11 virtual natural orbitals for each occupied one, with an MP2 correction for more. The rest of the crystal stays in RPA+.", "known_error": "It missed 5 measured barriers in oxides by 0.46 eV on average (at worst 1.13 too low). A larger region or more virtual orbitals moved it by up to 0.03 eV in five simple closed-shell hops.", "why_null": "It wasn't run, since a region of whole shells, with all the nearest neighbours of the atoms that change, would have over about 33 occupied orbitals, the limit that was set for these machines' memory.", "barrier_eV": null}], "structures": {"about": "r²SCAN's places in the smaller cell, in Å, of the atoms near the change, at the minimum and then at the saddle, where like atoms are paired by nearness. The saddle needn't lie beside the minimum, so the arrows needn't show a single hop, and an atom's periodic image may be nearer to the guest than the place that is shown.", "unit_cell_ang": [[5.154, 0.0, 0.0], [0.0, 5.226, 0.0], [-0.872, 0.0, 5.259]], "supercell_ang": [[-1.744, 0.0, 10.518], [9.436, 0.0, 5.259], [-0.872, 10.451, 5.259]], "atoms": ["Ru 0.00 0.00 0.00 → 1.46 -1.99 0.40", "Zr 1.27 -2.42 1.07 → 0.36 -2.72 2.53", "O -0.48 -3.47 0.80 → -0.45 -3.32 0.79", "O 0.54 -1.78 -0.90 → 0.63 -1.90 -1.43", "O 2.89 -1.28 0.05 → 3.19 -1.06 -0.14", "O 1.90 -3.88 2.50 → 1.92 -4.03 2.64", "O -0.54 1.78 0.90 → -0.54 1.78 0.85", "O -0.06 -0.92 1.86 → -0.01 -0.78 1.85", "O 0.06 0.93 -1.86 → -0.08 0.85 -1.80", "O -0.93 -4.36 3.45 → -0.85 -4.23 3.36", "O -0.38 -1.75 4.42 → -0.35 -1.81 4.30", "O 2.33 -3.96 -0.12 → 2.43 -4.05 -0.17", "O 2.36 -1.33 2.68 → 2.23 -1.47 2.69", "Zr 1.90 -0.21 -1.69 → 1.72 -0.16 -1.63", "Zr -1.90 0.21 1.69 → -1.72 0.25 1.53", "O -2.37 -1.28 0.15 → -2.30 -1.25 0.09", "O 2.37 1.29 -0.14 → 2.29 1.34 -0.11", "Zr -1.27 2.42 -1.07 → -1.27 2.39 -1.10", "Zr 0.79 -0.21 3.73 → 0.80 -0.05 3.78", "Zr 3.93 -2.86 -1.11 → 3.91 -2.83 -1.13", "O 1.47 -3.95 5.12 → 1.45 -3.94 5.14", "Zr 3.48 0.21 1.50 → 3.42 0.20 1.51", "Zr 0.80 -5.45 3.73 → 0.87 -5.56 3.79", "Zr -2.11 -2.84 4.18 → -2.29 -2.82 4.25", "O -2.89 1.28 -0.05 → -2.84 1.28 -0.12", "Zr -1.27 -2.86 -1.11 → -1.21 -2.80 -1.18", "Zr 3.04 -2.82 4.12 → 3.12 -2.84 4.19", "Zr -1.67 -5.00 1.53 → -1.71 -5.06 1.49"]}, "run_times": ["r²SCAN single point, in the DFT code, 2 runs (97 atoms): 21 to 22 s each on 16 vCPUs (AMD EPYC).", "HSE06 single point, in the DFT code, 2 runs (97 atoms): 164 to 192 s each on 16 vCPUs (AMD EPYC).", "RPA+ single point on r²SCAN's orbitals, in the DFT code, 2 runs (97 atoms): 2,540 to 2,604 s each on 32 vCPUs (AMD EPYC).", "RPA+ single point on HSE06's orbitals, in the DFT code, 2 runs (97 atoms): 3,214 to 4,241 s each on 60 vCPUs (Intel Xeon)."]}